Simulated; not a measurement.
{"formula": "V6O11F", "space_group": "C2", "property": "magnetic ground state among collinear orders", "method": {"name": "r²SCAN+U (U = 1 eV on V)", "program": "dft", "known_error": "On oxides and halides with a U in our tests, it told rightly whether a magnet has a net moment or is an antiferromagnet in 158 of 184, missed measured ordered moments by 0.3 μB on average, and gave an order to 10 of 11 that really have none. Its competing phases and elements may have used one too. Put on one zero, their energies agreed within 0.13 meV per atom in nine of ten, but about one magnetic run in fifty ended in another state."}, "notes": ["The moments are spins alone, and a site's is that within a sphere whose radius is about 0.4 of its atom's shortest bond.", "A label such as V1 counts that element's sites, in the structure's order.", "The polarisation is averaged over about 0.1 eV.", "A U can give moments to a compound with one d electron that really has none, as it does the metal SrVO₃, and VO₂, whose ions really pair."], "caution": "Some of these results are doubtful; see the notes after them.", "structure": {"cell": {"a": 8.672, "b": 6.391, "c": 6.935, "beta": 110.56}, "sites": [["V", "2a", 0, 0, 0], ["V", "2b", 0, 0.0384, 0.5], ["V", "4c", 0.1674, 0.539, 0.6691], ["V", "4c", 0.1797, 0.5371, 0.1832], ["O", "2a", 0, 0.7299, 0], ["O", "4c", 0.0629, 0.5322, 0.3603], ["O", "4c", 0.0979, 0.0369, 0.2961], ["O", "4c", 0.1648, 0.8352, 0.6629], ["O", "4c", 0.1675, 0.2344, 0.6638], ["O", "4c", 0.2353, 0.0329, 0.0337], ["F", "2a", 0, 0.3293, 0]], "relaxed_in": "r²SCAN+U (U = 1 eV on V)", "starting_structure": "a calculated one from the Alexandria database"}, "values": {"magnetic_order": "ferromagnetic", "kind_of_order_is_decided_in_this_method": true, "net_moment_μB_per_formula_unit": 7.0, "magnetisation_T": 0.45, "site_moments_μB": {"V1": 0.84, "V2": 0.98, "V3": 1.06, "V4": 0.98, "O1": -0.08, "O2": -0.09, "O3": -0.06, "O4": -0.07, "O5": -0.06, "O6": -0.08}, "spin_polarisation_at_fermi_level_percent": 100, "whole_band_gap_of_the_insulating_spin_eV": 2.81, "list_of_orders": [{"order": "parallel spins", "energy_meV_per_magnetic_atom": 0}, {"order": "spins opposed in all of the V2–V4 pairs at 2.87 Å, none of the V1–V3 pairs at 3.00 Å, none of the V3–V4 pairs at 3.46 Å, all of the V1–V2 pairs at 3.48 Å and none of the V3–V4 pairs at 3.48 Å", "energy_meV_per_magnetic_atom": 14.0}, {"order": "spins opposed in none of the V2–V4 pairs at 2.87 Å, all of the V1–V3 pairs at 3.00 Å, none of the V3–V4 pairs at 3.46 Å, all of the V1–V2 pairs at 3.48 Å and none of the V3–V4 pairs at 3.48 Å", "energy_meV_per_magnetic_atom": 15.8}]}, "ground_state": {"method": "r²SCAN+U", "program": "dft", "energy_above_hull_meV_per_atom": 6}, "notes_on_the_results": {"notes": ["By their coarse meshes of k-points, the list's energies can be several meV off.", "This is the lowest state found from 20 collinear starts. The list's distances and energies, per V, are from rougher runs with fewer k-points, on the structure relaxed from parallel spins. With the two compared states relaxed and with the full k-points, the best other state lies 11.1 meV per V higher. The list leaves out further states, from +25 up.", "The electrons with a U may settle in several states, and this is the lowest that a search found in this cell.", "The ground state's Fermi level lies about 0.3 eV above a gap of about 0.4 eV, with 1 electron between them for every 18 atoms. It is a half-metal, with its gap in the minority spin.", "The crystal comes out as a metal with its U, which suits insulators: a U favours moments, and an order of charges or orbitals that would open a gap can be missed."]}}